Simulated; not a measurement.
{"formula": "Mg3PtAu2Ga3", "space_group": "P-62m", "property": "Mössbauer parameters", "of": {"nucleus": "197Au"}, "method": {"name": "r²SCAN", "program": "dft", "known_error": "Those of linear gold(I) were 11 to 38% too small, and those of square-planar gold(III) up to 1.9 mm/s off, most of all where the measured one is near zero."}, "notes": ["Spin–orbit coupling is left out, which can move the gradients at and beside Pt and Au. In our tests it moved some heavy elements' by next to nothing, and Bi's in Bi₂Se₃ by over half.", "The line was fitted to shifts from −1.47 to +2.45 mm/s, so one outside that range may be further off."], "structure": {"cell": {"a": 7.205, "c": 3.484}, "sites": [["Mg", "3f", 0.3872, 0, 0], ["Pt", "1a", 0, 0, 0], ["Au", "2d", "1/3", "2/3", 0.5], ["Ga", "3g", 0.7339, 0, 0.5]], "relaxed_in": "r²SCAN", "starting_structure": "a calculated one from the Open Quantum Materials Database"}, "values": {"sites": {"Au": {"isomer_shift_mm_per_s": null, "quadrupole_splitting_mm_per_s": 2.69, "Vzz_1e21_V_per_m2": 25.3, "asymmetry": 0, "Vzz_axis": "along c"}}}, "ground_state": {"method": "r²SCAN", "program": "dft", "energy_above_hull_meV_per_atom": 0, "magnetic_order": "none"}, "notes_on_the_results": {"notes": ["The parameters are for atoms at rest. Velocities are for the γ ray of 77.3 keV. The splitting has the sign of eQVzz, for the ground level's tabulated quadrupole moment Q of +547 mb (Stone, IAEA, INDC(NDS)-0833, 2021).", "At Au the isomer shift comes out as +5.17 mm/s.", "By Löwdin's projections in the DFT code, Au's d orbitals hold 9.71 electrons, and dxy + dx²−y² − (dxz + dyz)/2 − dz² is −0.06, with z along the axis of Vzz. These counts move charge from anions to cations, so they compare only between sites with like neighbours, and to about 0.03 electron. A positive imbalance makes Vzz more positive, but uneven p orbitals, which aren't counted, often outweigh it.", "The isomer shift is against a source in Pt, from the density at the nucleus by a straight line that is fitted to the measured shifts of 12 sites. It misses those by nearly a fifth of their range, so the shift isn't given as a value."]}, "run_times": {"this_property": ["r²SCAN single point with electric field gradients (9 atoms, 3,312 k-points): 81 s on 4 vCPUs (Intel Xeon).", "r²SCAN single point with electric field gradients on a coarser k-mesh as a check (9 atoms, 1,458 k-points): 72 s on 4 vCPUs (Intel Xeon).", "r²SCAN single point (9 atoms, 686 k-points): 33 s on 4 vCPUs (AMD EPYC).", "Together these used 12 vCPU-minutes."]}}